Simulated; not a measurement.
{"formula": "MgHgCd2Se4", "space_group": "I-42m", "property": "point defect", "of": {"defect": "Li on Hg's site"}, "method": {"name": "HSE06 supercell at one k-point, with the atoms held where r²SCAN+rVV10 left them after a search in PBEsol, and corrected for its size", "program": "VASP 6.6.1, with our DFT code for the band gap and the permittivities, and pydefect 0.10.1 for the correction", "known_error": "Only two deep acceptors' levels were checked, which were 0.06 and 0.13 eV deeper than measured; it binds localised holes less deeply than our study in r²SCAN, by up to 2 eV in the widest gaps."}, "notes": ["Charges from +1 to −1 were calculated, in a supercell of 48 atoms whose images lie 11.3 Å apart. There, at one k-point, VASP relaxed eight defect structures with PBEsol, and then, with r²SCAN+rVV10, the best at each charge that the defect held. A relaxation stops, often at its first step in the second functional, once it is predicted to gain under 4 meV more in the first or 8 meV in the second, and that gain is counted. One that runs out of steps may have up to 50 meV left. The size correction (after Kumagai and Oba) uses a static permittivity of 10.7 to 11.7 by axis.", "The remaining notes are on the crystal's structure and ground state.", "Without spin–orbit coupling, a narrow gap in r²SCAN+rVV10 of a compound of Sb, Te, Hg or Tl can be too wide as well as too narrow.", "With spin–orbit coupling a gap in r²SCAN+rVV10 is usually too narrow, so it needn't be nearer the real one than the gap without."], "caution": "Some of these results are doubtful; see the notes after them.", "values": {"host_band_gap_eV": 1.61, "stable_charges": [1, -1], "further_charges_may_be_stable": true, "transition_levels": [{"charges": "+1/-1", "above_valence_band_eV": 0.25, "below_conduction_band_eV": 1.36}]}, "structure": {"cell": {"a": 6.058, "c": 12.169}, "sites": [["Mg", "2a", 0, 0, 0], ["Hg", "2b", 0, 0, 0.5], ["Cd", "4d", 0, 0.5, 0.25], ["Se", "8i", 0.2423, 0.2423, 0.1232]], "relaxed_in": "r²SCAN+rVV10", "starting_structure": "a calculated one from the Alexandria database"}, "ground_state": {"method": "r²SCAN+rVV10", "program": "our DFT code", "energy_above_hull_meV_per_atom": 18, "magnetic_order": "none"}, "notes_on_the_results": {"notes": ["VASP then ran HSE06 on three of the defect's structures and on the perfect cell, with the atoms held. Those are the states that were stable in r²SCAN or might become so, and the hybrid hasn't tested any other charge. The valence-band top is the perfect cell's highest level, moved by r²SCAN's step from its k-point to the true top, and the gap of 1.6 eV is HSE06's by our DFT code. These values leave out spin–orbit coupling, which narrows the ground state's gap by 0.10 eV.", "As the Fermi level rises through the gap, the defect's charge goes from +1 to −1. (+1/−1) lies 0.25 eV above the valence-band top and 1.36 eV below the conduction-band bottom. It takes more than one electron at once (negative U), and there the charge 0 lies 0.18 eV higher by a hydrogen-like estimate.", "Counting from the valence-band top, the study from r²SCAN+rVV10's energies, in the same gap, has (+1/0) unsettled at 0.02 eV; (0/−1) at 0.11 eV.", "At a charge of −1, it has 4 Se at 2.55 Å, where Hg had 4 Se at 2.67 Å. At a charge of +1, it has 4 Se at 2.44 to 2.57 Å, where Hg had 4 Se at 2.67 Å, and lies 0.5 Å off the site, and 2 Se atoms have moved 1.0 Å off their sites.", "Places off the site weren't searched at a charge of −1, and so small an ion may lie lower at one. This Li has no valence electron left to give once the defect's charge is −1, so at +1 the further holes are on the host's atoms, some of which may have formed a new bond. Only the nearest neighbours are listed, so longer bonds may be left out.", "A charge of 0 came out stable in r²SCAN, and here its energy is only an estimate, so the level that skips it may be false."]}, "run_times": {"this_property": ["Our DFT code, r²SCAN single point, 2 runs (8 atoms): 10 s (75 k-points) and 16 s (200 k-points) on 4 vCPUs (Intel Xeon).", "Our DFT code, r²SCAN single point with band energies, 3 runs (8 atoms, 75 k-points): from 11 s (bands at 3 k-points) to 28 s (bands at 49 k-points) on 4 vCPUs (Intel Xeon), summing to 54 s.", "Our DFT code, HSE06 single point (8 atoms, 75 k-points): 32 s on 16 vCPUs (Intel Xeon).", "Our DFT code, r²SCAN DFPT Γ-point phonons, permittivity and Born charges with their ground state (8 atoms, 5×5×5 k-mesh, 10×10×10 k-mesh for the field's response in a reduced basis): 21 min on 16 vCPUs (Intel Xeon).", "pydefect, finite-size charge corrections, 13 runs: 2 to 3 s each on 4 vCPUs (AMD EPYC), summing to 27 s.", "Its runs, timed or not, include those on the perfect crystal, and the semilocal search for the defect's structures."]}}